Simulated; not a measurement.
{"formula": "Cu2(NO3)4·5H2O", "space_group": "C2/c", "property": "band gap and magnetic moments under pressure", "method": {"name": "r²SCAN+rVV10, from cells of slightly less and more volume with the shape and atoms relaxed, at 0 K", "program": "dft", "known_error": "In our tests of r²SCAN on nine mostly stiff crystals without moments, the gap's dE/d ln V was on average 1.0 eV from the measured one and its dE/dP 7 meV per GPa, though a soft crystal's error per GPa can be many times that, and those tests say nothing of a magnet's slopes."}, "notes": ["Its molecules, chains or layers are only weakly bound to one another, so the modulus, and any slope per GPa, is rough.", "The remaining notes are on the crystal's structure and ground state.", "Without a U, the gap in r²SCAN+rVV10 of a compound with moments on an open d shell can be several times too narrow.", "r²SCAN+rVV10 can choose the wrong magnetic order, or give one to a crystal that really has none."], "caution": "Some of these results are doubtful; see the notes after them.", "values": {"gap_slope_with_pressure_meV_per_GPa": -13.9, "gap_slope_with_log_volume_eV": 0.34, "least_direct_gap_slope_with_log_volume_eV": 0.34, "log_moment_slope_with_log_volume": 0.01, "hydrostatic_bulk_modulus_GPa": 24.7}, "structure": {"cell": {"a": 21.932, "b": 4.873, "c": 15.519, "beta": 133.59}, "sites": [["Cu", "8f", 0.1236, 0.0142, 0.0101], ["N", "8f", 0.0964, 0.4236, 0.5875], ["N", "8f", 0.1699, 0.0279, 0.3877], ["H", "8f", -0.0002, 0.2216, 0.8229], ["H", "8f", 0.031, 0.0595, 0.6241], ["H", "8f", 0.0494, 0.4139, 0.2972], ["H", "8f", 0.2258, 0.3799, 0.8397], ["H", "8f", 0.2331, 0.3001, 0.3331], ["O", "4e", 0, 0.5316, 0.25], ["O", "8f", 0.0057, 0.046, 0.861], ["O", "8f", 0.0755, 0.4386, 0.1292], ["O", "8f", 0.088, 0.1585, 0.5837], ["O", "8f", 0.1257, 0.4814, 0.048], ["O", "8f", 0.1575, 0.2685, 0.3978], ["O", "8f", 0.1569, 0.166, 0.9288], ["O", "8f", 0.1954, 0.0313, 0.8392], ["O", "8f", 0.242, 0.0227, 0.6587]], "relaxed_in": "r²SCAN+rVV10", "starting_structure": "a calculated one from the Materials Project"}, "ground_state": {"method": "r²SCAN+rVV10", "program": "dft", "energy_above_hull_meV_per_atom": 0, "band_gap_eV": 1.61, "magnetic_order": "antiferromagnetic", "kind_of_order_is_decided_in_this_method": false}, "notes_on_the_results": {"notes": ["With 2% less and more volume (steps of 0.02 in ln V), and the shape and atoms relaxed, in the same magnetic order, the pressure changes by +0.53 and −0.45 GPa, which is a bulk modulus of 24.7 GPa. Each 1% of volume changes a by 0.17%, b by 0.22% and c by 0.50%, and the angles too.", "The r²SCAN+rVV10 gap changes by −6 meV when squeezed and by +8 meV when stretched, so dE/d ln V is 0.34 eV and dE/dP is −13.9 meV per GPa.", "The gap stays direct, so the least direct gap has nearly the same slope.", "The integral of the spin density's size, which is 0.07 μB per atom, changes by −0.02% when squeezed and by +0.01% when stretched, so d ln m/d ln V is 0.01.", "A slope of under 1 eV in the volume is within the method's error, so even its sign is unsure.", "The remaining notes are on the crystal's structure and ground state.", "The magnetic order is undecided, since the lowest states are too close to rank with confidence."]}, "run_times": {"this_property": ["r²SCAN+rVV10 relaxation in a fixed cell, 9 runs (66 atoms, 81 k-points, spin-polarised): from 2.5 min (4 steps) to 5.0 min (7 steps) on 16 vCPUs, summing to 33 min.", "r²SCAN+rVV10 single point with band energies, 3 runs (66 atoms, 81 k-points, bands at 38 k-points, spin-polarised): 98 s to 1.7 min each on 16 vCPUs (AMD EPYC), summing to 5.0 min.", "Together these used 10 vCPU-hours."]}}